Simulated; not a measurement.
{"formula": "Na2BSO4F3", "space_group": "P-1", "property": "spin–orbit splittings at the band edges", "method": {"name": "r²SCAN with spin–orbit coupling", "program": "dft", "known_error": "In our tests on 11 semiconductors with no atom heavier than tellurium, r²SCAN's split-off energies were typically 5% under the measured ones (in Carrier and Wei, arXiv:cond-mat/0403409), while its gaps are usually too narrow, and its spin splittings have had only one test against measurement (Sakano et al., arXiv:1205.3005)."}, "notes": ["The bands, and so the gap, were made self-consistent with spin–orbit coupling, with no atom moved.", "The crystal has an inversion, which with time reversal keeps every level twofold, so no band's spins are split.", "Coordinates of k are in the reciprocal axes of the conventional cell.", "The remaining notes are on the crystal's structure and ground state.", "The gap in r²SCAN is typically 20 to 30% too narrow, by our tests."], "structure": {"cell": {"a": 6.567, "b": 6.574, "c": 6.594, "alpha": 83.92, "beta": 66.82, "gamma": 83.27}, "sites": [["Na", "2i", 0.2386, 0.4155, 0.2644], ["Na", "2i", 0.2263, 0.8488, 0.8895], ["B", "2i", 0.3395, 0.8848, 0.3562], ["S", "2i", 0.269, 0.354, 0.775], ["O", "2i", 0.1487, 0.2022, 0.9467], ["O", "2i", 0.1437, 0.4504, 0.6462], ["O", "2i", 0.3501, 0.5031, 0.8702], ["O", "2i", 0.4745, 0.2391, 0.6042], ["F", "2i", 0.1778, 0.9196, 0.5633], ["F", "2i", 0.2593, 0.7812, 0.2316], ["F", "2i", 0.4103, 0.0737, 0.2405]], "relaxed_in": "r²SCAN", "starting_structure": "a calculated one from the Materials Project"}, "values": {"r²SCAN_gap_without_the_coupling_eV": 6.84, "r²SCAN_gap_with_the_coupling_eV": 6.84, "valence_top_at": "near k = (0.42, 0.5, 0.33)", "conduction_bottom_at": "Γ", "valence_spin_splitting_meV": 0, "valence_spin_splitting_coefficient_α_eV_Å": 0, "conduction_spin_splitting_meV": 0, "conduction_spin_splitting_coefficient_α_eV_Å": 0}, "ground_state": {"method": "r²SCAN", "program": "dft", "energy_above_hull_meV_per_atom": 0, "magnetic_order": "none"}, "notes_on_the_results": {"notes": ["Without the coupling, neither edge is a threefold level that lies clear of the other bands, so no split-off energy is given."]}, "run_times": {"this_property": ["r²SCAN+SOC single point with band energies (22 atoms, 48 k-points, with a search for the band edges over many further k-points): 21 s on 16 vCPUs (AMD EPYC)."]}}